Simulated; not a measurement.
{"formula": "HoZnPO", "space_group": "R-3m", "property": "orbital make-up of the electronic states", "method": {"name": "r²SCAN, with Löwdin's projections of the states", "program": "our DFT code", "known_error": "In our tests on 61 crystals, our DFT code and VASP agreed within 0.05 eV on a centre and 1 point on a share nine times in ten, but another choice of orbitals often changes a share by 10 to 60% of itself, and typically moves a centre by 0.1 eV, or by 0.3 for an early metal's d and 0.7 for a metal's p."}, "notes": ["Our DFT code projects the states on free atoms' orbitals, made orthogonal by Löwdin's method, and our own script averages over energy, so counts and shares are approximate.", "A shell's centre is the mean energy of the middle 80% of its filled states, over all its element's atoms, and its marks are the means around their 10% and 90% points. Its count includes its share of the bonds, so a formally empty shell has one too.", "What a shell has below the lowest energy that is counted, as in the 2s bands of N, O and F, is left out, so its count can be short.", "In our tests against measurement (in arXiv:1505.05245 and arXiv:2007.11150), r²SCAN put the d states of Zn and Cd 1.6 to 3.2 eV too high.", "Energies are from the valence-band top, and states are counted down to −12 eV, or −17 for Zn 3d. A shell may have gaps between its marks, so its centre is a mean and needn't be a level. Weight in a distant band can pull a mark far out, and the centre too.", "The shares of the highest filled and the lowest empty state are means over any states that are degenerate with them. Those within 0.3 eV can differ, since a flatter band nearby can outweigh that state.", "The rest of the states lies in shells that aren't named, such as most elements' outer s, or in no orbital, as between the atoms. At the lowest empty state it is so large that the named shells are a poor description. Most metals' empty p shells aren't projected on, so their neighbours' counts and shares take in part of that weight.", "The d shell of Ho is wide enough to take in part of the neighbours' states, so its weight in the filled states can be too high.", "The remaining notes are on the crystal's structure and ground state.", "Ho is calculated as trivalent, with its 4f electrons held in the core, so their moment and levels are left out. Its PAW file is pslibrary's, regenerated with an added f projector that was set by agreement with VASP.", "The gap in r²SCAN is typically 20 to 30% too narrow, by our tests."], "caution": "The crystal's structure or ground state is in some doubt; see the notes after the results.", "values": {"filled_shells": {"Ho 5d": {"electrons_per_atom": 1.5, "centre_eV": -4.76, "lower_mark_eV": -7.9, "upper_mark_eV": -2.1}, "Zn 3d": {"electrons_per_atom": 10.0, "centre_eV": -7.54, "lower_mark_eV": -7.9, "upper_mark_eV": -6.9}, "P 3p": {"electrons_per_atom": 4.6, "centre_eV": -3.09, "lower_mark_eV": -6.5, "upper_mark_eV": -1.2}, "O 2p": {"electrons_per_atom": 4.9, "centre_eV": -4.6, "lower_mark_eV": -5.7, "upper_mark_eV": -3.3}}, "shares_within_0.3_eV_of_the_valence_band_top_percent": {"P 3p": 83, "Ho 5d": 6, "Zn 3d": 5, "O 2p": 3, "the rest": 3}, "shares_within_0.3_eV_of_the_conduction_band_bottom_percent": {"Ho 5d": 64, "O 2p": 7, "P 3p": 3, "the rest": 26}, "shares_of_the_highest_filled_state_percent": {"P 3p": 86, "Zn 3d": 6, "O 2p": 4, "Ho 5d": 3, "the rest": 2}, "shares_of_the_lowest_empty_state_percent": {"Ho 5d": 26, "O 2p": 3, "P 3p": 1, "the rest": 70}}, "structure": {"cell": {"a": 3.855, "c": 30.129}, "sites": [["Ho", "6c", 0, 0, 0.1205], ["Zn", "6c", 0, 0, 0.3037], ["P", "6c", 0, 0, 0.3882], ["O", "6c", 0, 0, 0.1944]], "relaxed_in": "r²SCAN", "starting_structure": "a calculated one, made by putting other elements into a structure from the Materials Project or the Crystallography Open Database and relaxing it with the learned potential PET-OMat"}, "ground_state": {"method": "r²SCAN", "program": "our DFT code", "energy_above_hull_meV_per_atom": 0, "magnetic_order_without_4f_moments": "none"}, "notes_on_the_results": {"notes": ["The remaining notes are on the crystal's structure and ground state.", "Learned potentials relaxed some other structures of this formula and put them higher, and DFT didn't calculate them, so one may still be lower."]}, "run_times": {"this_property": ["Our DFT code, r²SCAN single point with density of states (8 atoms, 8×8×8 k-mesh, 17×17×17 k-mesh for the density of states): 10 s on 16 vCPUs (AMD EPYC)."]}}